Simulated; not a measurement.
{"formula": "Pr3Si2S8Cl", "space_group": "C2/c", "property": "refractive index and optical absorption", "method": {"name": "r²SCAN by independent particles, moved to HSE06's gap, without excitons, local fields, phonons or spin–orbit coupling", "program": "our DFT code"}, "notes": ["The 4f electrons of Pr are held in the core, so every transition from or to them is missing, and the real crystal can absorb light below these onsets.", "The onsets share the error of HSE06's gap. In our tests on six semiconductors with 4f electrons in the core, HSE06's gap was narrower than the measured one, mostly an edge of absorption, by 0.35 eV on average and by up to 0.6.", "The remaining notes are on the crystal's structure and ground state.", "Pr is calculated as trivalent, with its 4f electrons held in the core, so their moment and levels are left out. Its PAW file is pslibrary's, regenerated with an added f projector that was set by agreement with VASP.", "The gap in r²SCAN is usually too narrow, but the 4f levels that are left out, above all Pr's and Tb's, can really lie inside a wide gap, and make the real one narrower still."], "structure": {"cell": {"a": 15.709, "b": 7.717, "c": 11.068, "beta": 96.81}, "sites": [["Pr", "4e", 0, 0.1164, 0.25], ["Pr", "8f", 0.1937, 0.3788, 0.6867], ["Si", "8f", 0.1604, 0.0319, 0.031], ["S", "8f", 0.0657, 0.1554, 0.5536], ["S", "8f", 0.1465, 0.249, 0.1425], ["S", "8f", 0.1482, 0.0897, 0.843], ["S", "8f", 0.2158, 0.4267, 0.4155], ["Cl", "4e", 0, 0.4945, 0.25]], "relaxed_in": "r²SCAN", "starting_structure": "a measured one from the Crystallography Open Database"}, "values": {"refractive_index_at_long_wavelengths": 2.35, "electronic_permittivity": 5.5, "refractive_index_at_589_nm": 2.45, "refractive_index_at_589_nm_by_polarisation": {"at 12° from a": 2.42, "along b": 2.44, "at 18° from c": 2.49}, "birefringence_at_long_wavelengths": 0.05, "birefringence_at_589_nm": 0.064, "abbe_number": 18, "onset_of_direct_absorption_at_1_per_μm_eV": 3.93, "onset_above_band_gap_eV": 0.18, "onset_of_direct_absorption_at_10_per_μm_eV": 4.24, "direct_absorption_at_589_nm_per_μm": 0, "efficiency_of_an_ideal_solar_cell_0.5_μm_thick_by_direct_absorption_percent": 0.1}, "ground_state": {"method": "r²SCAN", "program": "our DFT code", "energy_above_hull_meV_per_atom": 0, "magnetic_order_without_4f_moments": "none"}, "notes_on_the_results": {"notes": ["Every transition is moved up by 0.57 eV, which makes the least direct gap 3.77 eV, as in HSE06. The band gap in HSE06 is 3.75 eV, and without phonons nothing is absorbed between the two.", "The transition across r²SCAN's least direct gap, at Γ, is forbidden or nearly so: its Kane energy 2|p|²/m is under 0.01 eV. The first transition at that point whose mean Kane energy is 1 eV or more lies 0.89 eV higher.", "Some polarisation reaches 1 per μm at 3.89 eV, and at 4.02 eV all of them do, a spread of 0.13 eV. The first polarisation lies at 26° from a and the last at 39° from c, 71° apart.", "Up to 11 eV, the mean ε₂, smoothed, has a peak of 8.9 at 6.0 eV."], "on_the_method": {"known_error": "We have no test with 4f electrons held in the core, and in our tests on 54 other crystals with direct gaps over 1.2 eV, it missed the refractive index measured below the gap by 3% on average."}}, "run_times": {"this_property": ["Our DFT code, HSE06 single point with band energies (28 atoms, 9 k-points, bands at 6 k-points): 5.2 min on 16 vCPUs (AMD EPYC).", "Our DFT code, r²SCAN single point with independent-particle optics, 2 runs (28 atoms, 30 k-points): 19 s (1 k-point for the optics, 85 empty bands) and 9.9 min (153 empty bands) on 16 vCPUs (AMD EPYC).", "Together these used 4.1 vCPU-hours."]}}